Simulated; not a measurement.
{"formula": "MgIrSb", "space_group": "Pnma", "property": "Mössbauer parameters", "of": {"nucleus": "193Ir"}, "method": {"name": "r²SCAN", "program": "dft", "known_error": "These runs use's own PAW data, which differ from the ground state's."}, "notes": ["Spin–orbit coupling is left out, which can move the gradients at and beside Ir and Sb. In our tests it moved some heavy elements' by next to nothing, and Bi's in Bi₂Se₃ by over half."], "caution": "The crystal's structure or ground state is in some doubt; see the notes after the results.", "values": {"sites": {"Ir": {"isomer_shift_mm_per_s": 0.08, "quadrupole_splitting_mm_per_s": 2.83, "Vzz_1e21_V_per_m2": 17.7, "asymmetry": 0.48, "Vzz_axis": "along a"}}}, "structure": {"cell": {"a": 6.778, "b": 4.078, "c": 8.297}, "sites": [["Mg", "4c", 0.0231, 0.25, 0.1691], ["Ir", "4c", 0.2864, 0.25, 0.8665], ["Sb", "4c", 0.1722, 0.25, 0.5656]], "relaxed_in": "r²SCAN", "starting_structure": "a calculated one from the Alexandria database"}, "ground_state": {"method": "r²SCAN", "program": "dft", "energy_above_hull_meV_per_atom": 89, "magnetic_order": "none"}, "notes_on_the_results": {"notes": ["The parameters are for atoms at rest. Velocities are for the γ ray of 73 keV. The splitting has the sign of eQVzz, for the ground level's tabulated quadrupole moment Q of +751 mb (Stone, IAEA, INDC(NDS)-0833, 2021).", "By Löwdin's projections in the DFT code, Ir's d orbitals hold 8.47 electrons, and dxy + dx²−y² − (dxz + dyz)/2 − dz² is −0.02, with z along the axis of Vzz. These counts move charge from anions to cations, so they compare only between sites with like neighbours, and to about 0.03 electron. A positive imbalance makes Vzz more positive, but uneven p orbitals, which aren't counted, often outweigh it.", "The isomer shift is against Ir metal, from the density at the nucleus by a straight line that is fitted to the measured shifts of 7 sites. So few sites make the known error itself unsure, and five of them are complex ions, which we calculated in salts of our own choice.", "The remaining notes are on the crystal's structure and ground state.", "The crystal lies 89 meV per atom above another structure of this formula, one from our own calculations in space group Fm-3m."]}, "run_times": {"this_property": ["r²SCAN single point with electric field gradients (12 atoms, 840 k-points): 2.6 min on 4 vCPUs (Intel Xeon).", "r²SCAN single point with electric field gradients on a coarser k-mesh as a check (12 atoms, 360 k-points): 27 s on 4 vCPUs (Intel Xeon).", "r²SCAN single point (12 atoms, 360 k-points): 46 s on 4 vCPUs (Intel Xeon).", "Together these used 15 vCPU-minutes."]}}